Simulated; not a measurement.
{"fragment": "CF3C(O)O", "formula": "C2O2F3", "face": "Cu(111)", "about": "Part of a network of reactions for the thermal atomic layer deposition of Cu on itself. The slab was cut from the crystal at rev-vdW-DF2's lattice (a = 3.608 Å), and is 6.2 Å thick, with its lowest 50% of atoms held. In rev-vdW-DF2's tests of this slab with Cl, CO and an adatom, a finer k-mesh than the energies' moved an energy of adsorption by up to 0.02 eV (1.4%), a wider cell (where the site was the same) by 0.03 eV (2.2%), and more held layers by 0.04 eV (3.0%), where the percentages are of those energies' mean size.", "method": "Plane-wave PAW DFT. rev-vdW-DF2 made the structures and vibrations, from starts that learned potentials proposed, and r²SCAN+rVV10, optB88-vdW and RPBE are single points on those structures. optB88-vdW is close kin to rev-vdW-DF2, so their agreement shows little, and RPBE has no dispersion, so it binds large fragments too weakly. A star marks what is adsorbed. Each fragment is alone in its cell on a clean face, where a film that grows is crowded and rough. Energies are electronic, with no zero-point energy unless they say so. The slab is Cu64, with its lowest 32 atoms held, in a cell of 0.90 nm² by 25 Å, with a dipole correction. Its k-mesh is 2×2 shifted for structures and 4×4 shifted for energies, which are extrapolated from a Gaussian smearing of 0.2 eV. Each energy had a search for lower electronic states. rev-vdW-DF2's also tested for a magnet, and the other methods have spin only where it found one. Free molecules and solids were relaxed in rev-vdW-DF2 too, in cells and meshes of their own, and each method has one cutoff for them and the slab. Atoms count as bonded within 1.22 times the sum of their covalent radii plus 0.1 Å, and hollows of different stacking aren't told apart. Wavenumbers are with the slab held still, so by the reduced mass the stretch of a bond to one of its atoms is too low, by up to about half where that atom is much the lighter.", "search": "The learned potential PET-MAD relaxed 112 starts, which were made by docking it at random sites. It then tried 96 changes to the lowest. Another learned potential relaxed 144 more starts. DFT relaxed 5 of the proposed structures.", "known_errors": ["Against 9 binding energies of H, O and small molecules on Ru, Rh and Ir, derived from measurements, the mean absolute error was 0.33 eV (29% of the mean size) in rev-vdW-DF2, 0.49 (43%) in r²SCAN+rVV10, 0.33 (29%) in optB88-vdW and 0.29 (25%) in RPBE. In rev-vdW-DF2, all of them were too strong. RPBE's error is mostly that of NH₃ and two alkanes, which it binds too weakly or not at all. In rev-vdW-DF2, 7 differences between them of over 0.2 eV (0.61 on average) were 25% off, and 100% had the right sign. So rev-vdW-DF2 missed our pass mark (0.2 eV and 25%, with differences under 50% off and 85% right in sign). Trends between faces are barely tested. No measured case had a halogen, a precursor or a large ligand, or was on Mo or a compound.", "A random 75 early fragments were searched again, about three times as hard and from another seed. In rev-vdW-DF2 that found a state over 0.1 eV lower (3% of a mean formation energy) in 6 of them, by at most 0.8 eV. The larger ones among them had had about 50 to 65 starts on PET-MAD, where later ones have 112."], "formation_energy_eV": {"reaction": "2 H2O(g) + 2 CH4(g) + 3 HF(g) → CF3C(O)O* + 7.5 H2(g)", "rev-vdW-DF2": 3.95, "r²SCAN+rVV10": 4.02, "optB88-vdW": 3.7, "RPBE": 5.3, "range": "1.60 eV, 38% of their mean size (0.32 eV without RPBE)", "signs": "agree"}, "in_rev-vdW-DF2": {"bonded": "O to 1 Cu (×2)", "bonds_to_the_slab_Å": {"O1–Cu(s)": [2.01], "O3–Cu(s)": [2.01]}, "own_bonds_Å": {"O1–C2": 1.26, "C2–O3": 1.26, "C2–C4": 1.55, "C4–F5": 1.34, "C4–F6": 1.34, "C4–F7": 1.36}, "bader_charge_e": -0.68, "bader_charges_e": {"O1": -1.13, "C2": 1.65, "O3": -1.13, "C4": 1.79, "F5": -0.62, "F6": -0.62, "F7": -0.61}, "work_function_eV": {"clean": 5.02, "with_it": 5.66}, "d_band_centre_of_the_bonded_atoms_when_clean_eV": -2.44, "largest_move_of_a_slab_atom_Å": 0.09, "wavenumbers_cm-1": "12 18 48 81 85 118 150 266 308 451 453 501 582 705 752 830 1086 1147 1158 1376 1559", "structure_Å": "O1 0.00 0.00 2.09; C2 0.59 -0.97 2.63; O3 1.17 -1.95 2.09; C4 0.66 -0.93 4.19; F5 -0.41 -0.31 4.71; F6 0.74 -2.16 4.72; F7 1.77 -0.24 4.55; Cu(s) -0.06 0.15 0.09; Cu(s) 1.24 -2.10 0.09"}, "run_times": ["a search for a fragment's poses with the learned potential PET-MAD (71 atoms): 887 s on 16 vCPUs (Intel Xeon).", "relaxations with a learned potential, and not DFT (71 atoms): 33 s on one shared H100.", "rev-vdW-DF2 relaxation of a slab, 6 runs (64 to 71 atoms): 33 to 202 s each on 16 vCPUs (AMD EPYC, Intel Xeon).", "rev-vdW-DF2 single point on a slab, with a search for lower electronic states, 3 runs (64 to 71 atoms): 22 to 496 s each on 16 vCPUs (AMD EPYC).", "r²SCAN+rVV10 single point on a slab, with a search for lower electronic states, 2 runs (64 to 71 atoms): 210 to 683 s each on 16 vCPUs (AMD EPYC, Intel Xeon).", "optB88-vdW single point on a slab, with a search for lower electronic states, 2 runs (64 to 71 atoms): 71 to 73 s each on 16 vCPUs (AMD EPYC, Intel Xeon).", "RPBE single point on a slab, with a search for lower electronic states, 2 runs (64 to 71 atoms): 50 to 63 s each on 16 vCPUs (AMD EPYC).", "rev-vdW-DF2 force constants of an adsorbate by finite differences in the DFT code, 2 runs (71 atoms): 204 to 399 s each on 16 vCPUs (AMD EPYC)."]}